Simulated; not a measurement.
{"formula": "NaTlWCl6", "space_group": "P-31c", "property": "altermagnetism and spin splitting", "method": {"name": "r²SCAN+U+rVV10 (U = 3 eV on W)", "program": "dft", "known_error": "Its classing of a given order agreed with a second analysis for all 137 antiferromagnets in our tests, so it is as sure as the calculated order and structure."}, "notes": ["The values leave out spin–orbit coupling.", "The remaining notes are on the crystal's structure and ground state.", "The magnetic orders were compared without spin–orbit coupling, which is strong on W, and can change which is lowest.", "r²SCAN+U+rVV10 can choose the wrong magnetic order, or give one to a crystal that really has none."], "caution": "The crystal's structure or ground state is in some doubt; see the notes after the results.", "values": {"is_altermagnet": false, "largest_spin_moment_within_a_sphere_μB": 1.27}, "structure": {"cell": {"a": 6.833, "c": 13}, "sites": [["Na", "2c", "1/3", "2/3", 0.25], ["Tl", "2b", 0, 0, 0], ["W", "2d", "2/3", "1/3", 0.25], ["Cl", "12i", 0.0406, 0.3878, 0.6427]], "relaxed_in": "r²SCAN+U+rVV10 (U = 3 eV on W)", "starting_structure": "a calculated one from the Alexandria database"}, "ground_state": {"method": "r²SCAN+U+rVV10", "program": "dft", "energy_above_hull_meV_per_atom": 61, "magnetic_order": "antiferromagnetic"}, "notes_on_the_results": {"notes": ["In the calculated order, spins are parallel out to 6.83 Å, and opposed in all of the W–W pairs at 7.60 Å and in all at 10.22 Å. The real crystal's pattern can be another.", "It isn't an altermagnet, since an inversion takes one spin's atoms to the other's, which makes the two spins' bands the same at every k-point. None of the orders that were searched is one.", "The remaining notes are on the crystal's structure and ground state.", "The gap in r²SCAN+U+rVV10 may be too narrow, but a U on Mo or W can also open a gap in a crystal that is really a metal."]}}